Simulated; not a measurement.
{"formula": "Cs3CoO3", "space_group": "Cmcm", "property": "electric field gradients and quadrupole couplings", "method": {"name": "r²SCAN+U+rVV10 (U = 2.3 eV on Co)", "program": "dft", "known_error": "In our tests on 74 crystals, none a known magnet or with a U, 83 quadrupole couplings lay typically 10% from the measured ones, but small ones can be far off, and in four salts with nearly degenerate d orbitals Fe's Mössbauer splittings were mostly 1.6 to 3 times too large."}, "notes": ["The gradients are for atoms at rest. Vzz is the tensor's principal value of largest size. A coupling is the size of eQVzz/h, for the isotope's tabulated quadrupole moment Q (Stone, IAEA, INDC(NDS)-0833, 2021). A site's number counts its element's sites in the structure's order.", "The gradients are those of the magnetic state, whose order, uneven filling of the orbitals or slight distortion can give a site a gradient or an asymmetry that the structure's symmetry forbids. Where it makes a site's atoms differ, the largest is given. An NQR line leaves out the hyperfine field of that order, which would split it.", "The remaining notes are on the crystal's structure and ground state.", "In our tests on oxides, the gap in r²SCAN with a U missed measured ones by 0.5 eV on average, and was about as often too wide as too narrow.", "r²SCAN+U+rVV10 can choose the wrong magnetic order, or give one to a crystal that really has none."], "caution": "The crystal's structure or ground state is in some doubt; see the notes after the results.", "structure": {"cell": {"a": 9.56, "b": 11.838, "c": 6.058}, "sites": [["Cs", "4c", 0, 0.1073, 0.25], ["Cs", "8g", 0.2002, 0.3871, 0.25], ["Co", "4c", 0, 0.7089, 0.25], ["O", "4c", 0, 0.8605, 0.25], ["O", "8g", 0.1653, 0.6424, 0.25]], "relaxed_in": "r²SCAN+U+rVV10 (U = 2.3 eV on Co)", "starting_structure": "a calculated one from the Alexandria database"}, "values": {"sites": {"Cs1": {"Vzz_1e21_V_per_m2": -8.03, "asymmetry": 0.66, "isotope": "133Cs", "quadrupole_coupling_size_MHz": 0.666, "highest_NQR_line_MHz": 0.136}, "Cs2": {"Vzz_1e21_V_per_m2": 13.5, "asymmetry": 0.21, "isotope": "133Cs", "quadrupole_coupling_size_MHz": 1.12, "highest_NQR_line_MHz": 0.239}, "Co": {"Vzz_1e21_V_per_m2": 11.2, "asymmetry": 0.43, "Vzz_axis": "along c", "isotope": "59Co", "quadrupole_coupling_size_MHz": 114, "highest_NQR_line_MHz": 23.9}, "O1": {"Vzz_1e21_V_per_m2": -3.58, "asymmetry": 0.51, "isotope": "17O", "quadrupole_coupling_size_MHz": 2.21, "highest_NQR_line_MHz": 0.634}, "O2": {"Vzz_1e21_V_per_m2": -2.96, "asymmetry": 0.5, "isotope": "17O", "quadrupole_coupling_size_MHz": 1.83, "highest_NQR_line_MHz": 0.526}}}, "ground_state": {"method": "r²SCAN+U+rVV10", "program": "dft", "energy_above_hull_meV_per_atom": 0, "magnetic_order": "antiferromagnetic"}, "notes_on_the_results": {"notes": ["By Löwdin's projections, Co's d orbitals hold 7.04 electrons, and dxy + dx²−y² − (dxz + dyz)/2 − dz² is −0.34, with z along the axis of Vzz. These counts move charge from anions to cations, so they compare only between sites with like neighbours, and to about 0.03 electron. A positive imbalance makes Vzz more positive, but uneven p orbitals, which aren't counted, often outweigh it.", "The remaining notes are on the crystal's structure and ground state.", "The crystal's relaxation began in space group P2_1/m with 14 atoms in the primitive cell, and ended within 0.03 Å of the higher symmetry of space group Cmcm.", "The electrons with a U may settle in several states, and this is the lowest that a search found in this cell."]}, "run_times": {"this_property": ["r²SCAN+U+rVV10 single point with electric field gradients (28 atoms, 60 k-points, spin-polarised): 1.7 min on 16 vCPUs (Intel Xeon).", "r²SCAN+U+rVV10 single point (28 atoms, 60 k-points, spin-polarised): 47 s on 16 vCPUs (AMD EPYC).", "Together these used 39 vCPU-minutes."]}}